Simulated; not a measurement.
{"formula": "CuMnP2S6", "space_group": "C2", "property": "Bader charges", "method": {"name": "r²SCAN+rVV10, with Bader's analysis of the density", "program": "our DFT code", "known_error": "In our tests on over 100 crystals, our DFT code's and VASP's mean charges of an element differed by 0.01 e in the median, and by about 0.3 e at most, in perchlorates, where our DFT code's match a calculation with all the electrons."}, "notes": ["Sites are numbered by element in the order of the structure's list, and are given only where an element's atoms differ by 0.05 e or more.", "A Bader charge is not an oxidation state: in a salt it's usually smaller, and in an alloy it also counts how the atoms share the space.", "Our own script averages the atoms' charges, and gives any maximum of the density on a bond between two like atoms of a non-metal or metalloid to those atoms.", "The remaining notes are on the crystal's structure and ground state.", "r²SCAN+rVV10 can choose the wrong magnetic order, or give one to a crystal that really has none."], "caution": "The crystal's structure or ground state is in some doubt; see the notes after the results.", "structure": {"cell": {"a": 6.034, "b": 10.13, "c": 6.846, "beta": 109.54}, "sites": [["Cu", "2a", 0, 0, 0], ["Mn", "2a", 0, 0.6558, 0], ["P", "4c", 0.0536, 0.3279, 0.1695], ["S", "4c", 0.245, 0.4925, 0.2601], ["S", "4c", 0.2449, 0.8306, 0.2328], ["S", "4c", 0.2386, 0.1573, 0.2466]], "relaxed_in": "r²SCAN+rVV10", "starting_structure": "a calculated one, made by putting other elements into a structure from the Materials Project or the Crystallography Open Database and relaxing it with the learned potential PET-OMat"}, "values": {"mean_charges_e": {"Cu": 0.71, "Mn": 1.29, "P": 1.34, "S": -0.78}, "charges_of_unlike_sites_e": {"S1": -0.84, "S2": -0.75, "S3": -0.75}, "mean_basin_volumes_Å3": {"Cu": 11.6, "Mn": 11.2, "P": 10.6, "S": 25.5}}, "ground_state": {"method": "r²SCAN+rVV10", "program": "our DFT code", "energy_above_hull_meV_per_atom": 25, "magnetic_order": "antiferromagnetic"}, "notes_on_the_results": {"notes": ["The remaining notes are on the crystal's structure and ground state.", "Calculated moments can open a gap as narrow as this crystal's in one that is really a metal, as r²SCAN's do in TaSe₂, though a real gap may also be wider."]}, "run_times": {"this_property": ["Our DFT code, r²SCAN+rVV10 single point with Bader charges (20 atoms, 256 k-points, spin-polarised): 4.8 min on 16 vCPUs (AMD EPYC)."]}}